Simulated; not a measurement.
{"formula": "Fr2BaZn3F12", "space_group": "R-3m", "property": "relaxed structure and formation energy", "method": {"name": "r²SCAN", "program": "dft", "known_error": "On oxides and halides in our tests, it missed measured formation enthalpies by 0.07 eV per atom and volumes by 1% on average."}, "notes": ["A learned potential took the relaxation's first steps, and DFT finished it. No distortion of lower symmetry was looked for, except any that an order of spins or orbitals brings, so the crystal may be unstable against one.", "The values with spin–orbit coupling rest on a further run, with no atom moved and the spins started along c. All the others leave it out.", "The hull is built from a list of measured and predicted phases of these elements, in the same method. Most of those were relaxed by a learned potential and then loosely by DFT, which in a few left the potential's cell as it was.", "The states at the Fermi level are averaged over about 0.1 eV.", "A label such as F1 counts that element's sites, in the structure's order.", "The formation energy is relative to bcc Fr (a calculated form, as the solid has never been made), bcc Ba, hcp Zn and F₂ molecules.", "Our list of phases has no other structure of this formula, so none was compared.", "Nearly all the compounds of Fr from which the hull is built are copies of like elements' compounds, so a missing competing phase is likelier than usual.", "Francium has no stable isotope, so this crystal is radioactive.", "Without a U, r²SCAN can turn an insulating oxide or halide with moments into a metal.", "r²SCAN can give a metal moments that are too large, or that the real one lacks, and can choose the wrong order."], "caution": "Some of these results are doubtful; see the notes after them.", "values": {"formation_energy_eV_per_atom": -2.7, "energy_above_hull_meV_per_atom": 0, "band_gap_eV": 0.0, "states_at_fermi_level_per_eV_per_atom": 0.24, "unenhanced_sommerfeld_coefficient_mJ_per_K2_per_mol_of_atoms": 0.56, "density_g_per_cm3": 5.54, "volume_Å3_per_atom": 16.77, "magnetic_order": "ferromagnetic", "kind_of_order_is_decided_in_this_method": false, "net_moment_μB_per_formula_unit": 2.0, "formation_energy_with_spin_orbit_eV_per_atom": -2.701, "band_gap_with_spin_orbit_eV": 0.0, "states_at_fermi_level_with_spin_orbit_per_eV_per_atom": 0.25, "dimensions_of_bonding": 3, "is_polar": false, "nearest_neighbours_Å": {"Zn–F": 1.88, "Ba–F": 2.65, "Fr–F": 2.96}, "neighbours": {"Fr": "9 F (3 at 2.96, 3 at 3.24 and 3 at 3.55 Å) [6 more F at 3.82 Å]", "Ba": "12 F (6 at 2.65 and 6 at 3.17 Å)", "Zn": "6 F (2 at 1.88 and 4 at 2.00 Å) [ZnF₆ octahedron, angles 86 to 94°]", "F1": "2 Zn at 2.00 Å (145° apart), 1 Ba at 3.17 Å and 2 Fr at 3.24 and 3.55 Å", "F2": "1 Zn at 1.88 Å, 1 Ba at 2.65 Å and 1 Fr at 2.96 Å"}, "shortest_distances_of_other_pairs_Å": {"Ba–Zn": 3.72, "Zn–Zn": 3.81, "Fr–Fr": 3.89}, "lowest_mixture_of_other_formulas": [{"formula": "FrZnF4", "space_group": "C2/c", "share_of_atoms": 0.389, "formation_energy_eV_per_atom": -2.331, "structure_is_by_analogy": true}, {"formula": "Ba2Zn2F9", "space_group": "Pnma", "share_of_atoms": 0.301, "formation_energy_eV_per_atom": -3.174, "structure_is_by_analogy": true}, {"formula": "Fr2ZnF5", "space_group": "P4/mmm", "share_of_atoms": 0.185, "formation_energy_eV_per_atom": -2.501, "structure_is_by_analogy": true}, {"formula": "Ba2Zn7F18", "space_group": "P-1", "share_of_atoms": 0.125, "formation_energy_eV_per_atom": -2.968, "structure_is_from": "the Materials Project"}], "energy_above_that_mixture_meV_per_atom": -4}, "structure": {"cell": {"a": 7.621, "c": 18.004}, "sites": [["Fr", "6c", 0, 0, 0.3919], ["Ba", "3a", 0, 0, 0], ["Zn", "9d", 0.5, 0, 0.5], ["F", "18h", 0.1233, 0.8767, 0.1512], ["F", "18h", 0.1513, 0.8487, 0.7293]], "relaxed_in": "r²SCAN", "before_relaxation": {"source": "a guess, made by putting other elements into another crystal's structure, with its cell estimated from like compounds, by learned potentials and a fit to DFT's volumes", "space_group": "R-3m", "cell": {"a": 7.646, "c": 17.9}, "sites": [["Fr", "6c", 0, 0, 0.3923], ["Ba", "3a", 0, 0, 0], ["Zn", "9d", 0.5, 0, 0.5], ["F", "18h", 0.1236, 0.8764, 0.1503], ["F", "18h", 0.148, 0.852, 0.7282]]}}, "notes_on_the_results": {"notes": ["Through its 12 F, Ba shares faces with 6 Zn. Through its 6 F, Zn shares faces with 2 Ba, and corners with 4 Zn (Zn–F–Zn 145°). That count leaves out Fr.", "The relaxed crystal is itself among the listed phases, one built by analogy with a form of Cs₂BaZn₃F₁₂.", "The magnetic order is undecided, since the lowest states are too close to rank with confidence.", "Its Fermi level lies about 0.3 eV below a gap of about 5.9 eV, with 2 holes between them for every 18 atoms."]}, "run_times": {"relaxation_and_ground_state": ["The learned potential PET-MAD, first guess at the structure, which DFT may not use (18 atoms): 12 s on 4 vCPUs (AMD EPYC).", "r²SCAN single point, 3 runs (18 atoms): from 26 s (4×4×4 k-mesh, light settings) to 80 s (50 k-points, spin-polarised) on 4 vCPUs (Intel Xeon), summing to 2.7 min.", "r²SCAN single point, 10 runs (spin-polarised): from 17 s (18 atoms, 4×4×4 k-mesh, light settings) to 54 s (72 atoms, 16 k-points, light settings) on 16 vCPUs, summing to 6.2 min.", "r²SCAN relaxation (18 atoms, 5×5×5 k-mesh, spin-polarised, 9 steps): 93 s on 16 vCPUs (AMD EPYC).", "r²SCAN single point with band energies, 2 runs (18 atoms, 400 k-points, spin-polarised): 39 s (bands at 4 k-points) and 52 s (bands at 101 k-points) on 16 vCPUs (AMD EPYC).", "r²SCAN single point with density of states (18 atoms, 4×4×4 k-mesh, 8×8×8 k-mesh for the density of states, spin-polarised): 17 s on 16 vCPUs (AMD EPYC).", "r²SCAN+SOC single point with density of states (18 atoms, 4×4×4 k-mesh, 8×8×8 k-mesh for the density of states): 2.2 min on 16 vCPUs (AMD EPYC).", "Together these used 3.3 vCPU-hours."]}}